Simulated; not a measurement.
{"formula": "Ta4AlC3", "space_group": "P6_3/mmc", "property": "optical response and colour of a metal", "method": {"name": "r²SCAN", "program": "dft", "known_error": "In our tests on 21 metals, its reflectance near 633 nm missed the measured one by 4 percentage points in the median, but by 19 to 28 in copper, TiN and AuAl₂, and in an earlier test by 38 in VN."}, "notes": ["The spectrum is that of independent particles, without local fields or spin–orbit coupling. The free electrons' damping isn't calculated, but taken as 0.1 eV. The transitions between bands are smeared by 0.1 eV, and their lifetimes, which would smooth peaks and dips, are left out.", "A reflectance is a flat surface's at normal incidence, and the colour is that of its mirror reflection in daylight. They and ε are means over polarisations. The film is free-standing and has that mean ε, and the sunlight is AM1.5G. The sphere is far smaller than the wavelength, and a value for a range is a mean over photon energy. The dip is the lowest clear local minimum from 390 to 750 nm, and its place is only rough.", "The lowest plasmon is taken as the first energy at which ε₁ rises through zero with an ε₂ under 2, or under 5 if that zero is sharp. The strongest peak of energy loss can lie far higher. Over 8 eV ε₁ often grazes zero, so the plasmon can be many eV wide, and another zero could have counted. Its energy hasn't been tested against measurement."], "caution": "The crystal's structure or ground state is in some doubt; see the notes after the results.", "values": {"unscreened_plasma_energy_of_free_electrons_eV": 3.53, "least_unscreened_plasma_energy_over_polarisations_eV": 3.0, "polarisation_of_plasmon_and_onset": "across c", "lowest_plasmon_eV": 22.97, "interband_onset_eV": null, "reflectance_percent": {"450 nm": 54, "550 nm": 59, "633 nm": 56, "650 nm": 56}, "permittivity_at_633_nm": {"ε1": 12, "ε2": 31}, "dip_in_reflectance": {"wavelength_nm": 410, "reflectance_percent": 50}, "interband_ε2": {"0.5 eV": 40, "0.75 eV": 25, "1 eV": 18, "1.25 eV": 12, "1.5 eV": 20, "2 eV": 31, "3 eV": 18, "5 eV": 9.8}, "colour_CIELAB": {"L*": 81, "a*": -3, "b*": 4, "C*": 5}, "sunlight_absorbed_by_an_opaque_piece_percent": 46, "daylight_through_a_10_nm_film_percent": 14, "width_of_hyperbolic_range_eV": 0.0, "absorption_of_a_small_sphere_in_water_um2_per_um3": {"400 to 700 nm": 10, "700 to 1350 nm": 3.7}, "mean_interband_ε2_from_800_to_2500_nm": 21}, "structure": {"cell": {"a": 3.125, "c": 24.168}, "sites": [["Ta", "4e", 0, 0, 0.1574], ["Ta", "4f", "1/3", "2/3", 0.0553], ["Al", "2c", "1/3", "2/3", 0.25], ["C", "2a", 0, 0, 0], ["C", "4f", "1/3", "2/3", 0.6079]], "relaxed_in": "r²SCAN", "starting_structure": "a measured one from the Crystallography Open Database"}, "ground_state": {"method": "r²SCAN", "program": "dft", "energy_above_hull_meV_per_atom": 4, "magnetic_order": "none"}, "notes_on_the_results": {"notes": ["The free electrons' plasma energy is 3.53 eV (3.8 across c and 3.0 along c). The plasmon is given for light polarised across c, where the crystal conducts best. That polarisation's ε₁ first rises through zero at 1.07 eV, but with an ε₂ of 16 that is too damped to count as a plasmon. The lowest zero that is sharp, or has little loss, is the plasmon at 22.97 eV.", "Up to 8 eV, the mean ε₂ of the transitions between bands has a local peak of 32 at 2.1 eV. For light polarised across c, the ε₂ of the transitions between bands is already over 1 at 0.3 eV, the lowest energy that is looked at, so no onset is given. A clear window, in which it stays under 1 just above the plasmon, is looked for only where the plasmon lies under 5 eV.", "At 633 nm, depending on the polarisation, it reflects 54% across c and 61% along c, a contrast of 8 points by the unrounded values.", "Between 0.5 and 5 eV, a small sphere of it in water absorbs with its most prominent peak at 4.44 eV, where its cross-section for each volume is 50 μm² per μm³ and ε is −1.5 + 8.0i for the polarisation that absorbs most. The sphere's plasmon needs ε₁ near −3.5 and a small ε₂.", "From 6.69 eV to 7.65 eV, ε₁ is negative for one polarisation and positive for another, and that is the widest of several such stretches. But to count as hyperbolic it has to be larger in size than ε₂ in both, and no such range is 0.05 eV wide. Within that stretch it comes nearest at 6.88 eV, where ε is −1.4 + 8.3i across c and 0.64 + 9.0i along c.", "The remaining notes are on the crystal's structure and ground state.", "Learned potentials relaxed some other structures of this formula and put them higher, and DFT didn't calculate them, so one may still be lower."]}, "run_times": {"this_property": ["r²SCAN single point with independent-particle optics (16 atoms, 392 k-points, 105 empty bands): 29 min on 4 vCPUs (AMD EPYC)."]}}